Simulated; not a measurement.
{"formula": "Ti3NbPt12", "space_group": "P4/mmm", "property": "Bader charges", "method": {"name": "r²SCAN, with Bader's analysis of the density", "program": "our DFT code", "known_error": "In our tests on over 100 crystals, our DFT code's and VASP's mean charges of an element differed by 0.01 e in the median, and by about 0.3 e at most, in perchlorates, where our DFT code's match a calculation with all the electrons."}, "notes": ["A Bader charge is not an oxidation state: in a salt it's usually smaller, and in an alloy it also counts how the atoms share the space.", "Our own script averages the atoms' charges, and gives any maximum of the density on a bond between two like atoms of a non-metal or metalloid to those atoms.", "Electrons between the atoms, as in an electride, count as an atom's unless the density has a maximum there.", "The values leave out spin–orbit coupling."], "structure": {"cell": {"a": 3.933, "c": 15.754}, "sites": [["Ti", "1a", 0, 0, 0], ["Ti", "2g", 0, 0, 0.2462], ["Nb", "1b", 0, 0, 0.5], ["Pt", "1c", 0.5, 0.5, 0], ["Pt", "1d", 0.5, 0.5, 0.5], ["Pt", "2h", 0.5, 0.5, 0.2491], ["Pt", "4i", 0, 0.5, 0.1244], ["Pt", "4i", 0, 0.5, 0.3736]], "relaxed_in": "r²SCAN", "starting_structure": "a calculated one from the Alexandria database"}, "values": {"mean_charges_e": {"Ti": 1.69, "Nb": 1.7, "Pt": -0.56}, "mean_basin_volumes_Å3": {"Ti": 8.9, "Nb": 11.6, "Pt": 17.1}}, "ground_state": {"method": "r²SCAN", "program": "our DFT code", "energy_above_hull_meV_per_atom": 41, "magnetic_order": "none"}, "run_times": {"this_property": ["Our DFT code, r²SCAN single point with Bader charges (16 atoms, 864 k-points): 34 s on 16 vCPUs (Intel Xeon)."]}}